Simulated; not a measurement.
{"formula": "K3SnTe3", "space_group": "P2_1/c", "property": "band gap", "method": {"name": "HSE06, without phonons or spin–orbit coupling, but for the values that name the coupling", "program": "dft", "known_error": "In our tests on 150 semiconductors to which it gave 1 to 4 eV, HSE06 missed the measured gap by 0.3 eV on average, and was up to about 1 eV too narrow in ionic ones."}, "notes": ["HSE06's band edges were sought on its k-mesh, at points where the ground state's bands lie at or near their edges, and where its own levels pointed to a narrower gap. So a place that symmetry doesn't fix is usually taken from those bands, and is only rough.", "The change that spin–orbit coupling makes to the gap is from HSE06 made self-consistent with it.", "In our tests on 16 gaps under 4 eV, HSE06 with the coupling was 0.2 eV narrower than measured on average, and it can be 1 eV narrower in an ionic crystal.", "Coordinates of k are in the reciprocal axes of the conventional cell."], "values": {"band_gap_eV": 2.02, "gap_type": "indirect", "valence_top_at": "Γ", "conduction_bottom_at": "near k = (0.25, 0, −0.5)", "least_direct_gap_eV": 2.07, "least_direct_gap_at": "near k = (0.18, 0, −0.35)", "band_gap_with_spin_orbit_eV": 1.92, "least_direct_gap_with_spin_orbit_eV": 1.98}, "structure": {"cell": {"a": 9.536, "b": 13.579, "c": 9.538, "beta": 116.34}, "sites": [["K", "4e", 0.003, 0.1553, 0.4883], ["K", "4e", 0.2254, 0.0658, 0.2032], ["K", "4e", 0.4407, 0.7179, 0.7979], ["Sn", "4e", 0.3464, 0.0083, 0.876], ["Te", "4e", 0.1685, 0.6341, 0.4262], ["Te", "4e", 0.2415, 0.1957, 0.8798], ["Te", "4e", 0.3553, 0.5266, 0.0964]], "relaxed_in": "r²SCAN+rVV10", "starting_structure": "a measured one from the Crystallography Open Database"}, "ground_state": {"method": "r²SCAN+rVV10", "program": "dft", "energy_above_hull_meV_per_atom": 0, "band_gap_eV": 1.62, "band_gap_with_spin_orbit_eV": 1.54, "magnetic_order": "none"}, "run_times": {"this_property": ["HSE06 single point with band energies, 2 runs (28 atoms): 31 s (4 k-points, bands at 3 k-points) and 60 s (6 k-points, bands at 8 k-points) on 32 vCPUs (AMD EPYC).", "HSE06+SOC single point with band energies (28 atoms, 4 k-points, bands at 3 k-points): 3.9 min on 32 vCPUs (AMD EPYC).", "Together these used 2.9 vCPU-hours."]}}